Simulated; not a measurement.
{"formula": "CdIn2O4", "space_group": "Fd-3m", "property": "relaxed structure and ground state", "method": {"name": "r²SCANh", "program": "dft", "in_general": "The crystal is relaxed with density functional theory in a plane-wave PAW code, using r²SCANh, a hybrid of r²SCAN with a tenth of exact exchange, with spin. DFT starts from a learned potential's guess (PET-MAD or PET-OMat) where that lies near the starting structure, and from the starting structure too where the guess goes far. A few collinear magnetic orders are tried wherever a moment survives, and the relaxation keeps the starting symmetry unless such an order lowers it. All this is at 0 K, for perfectly ordered crystals, without zero-point energy, spin–orbit coupling, a Hubbard U or long-range dispersion forces. Here r²SCAN relaxes each crystal first and searches its magnetic orders. r²SCANh then relaxes it again on a coarser k-mesh, and its energy is corrected to the usual mesh by the change that r²SCAN shows between the two. That leaves an error of about 2 meV per atom in an insulator, and up to 20 in a metal. Where both functionals give a crystal no moments and a gap of over 0.15 eV, and r²SCAN shows that the coarser mesh displaces its structure, that is corrected in the same way.", "caveats": ["It is calculated as a normal spinel, with all the Cd on the tetrahedral sites. Real samples can be partly inverted."]}, "values": {"volume_Å3_per_atom": 13.78, "density_g_per_cm3": 6.99, "formation_energy_eV_per_atom": -1.699, "band_gap_eV": 2.39, "least_direct_gap_eV": 2.46, "magnetic_order": "none"}, "structure": {"origin_choice": 2, "cell": {"a": 9.172}, "sites": [["Cd", "8a", 0.125, 0.125, 0.125], ["In", "16d", 0.5, 0.5, 0.5], ["O", "32e", 0.2632, 0.2632, 0.2632]], "relaxed_in": "r²SCANh", "starting_structure": "a measured one from the Crystallography Open Database", "before_relaxation": {"space_group": "Fd-3m", "origin_choice": 2, "cell": {"a": 9.166}, "sites": [["Cd", "8a", 0.125, 0.125, 0.125], ["In", "16d", 0.5, 0.5, 0.5], ["O", "32e", 0.26, 0.26, 0.26]]}}, "measured": ["Measured at an unlisted temperature: a = 9.166 Å (Zeitschrift für Kristallographie 140, 410, 1974; COD 8104161). The relaxed volume is 0.2% larger. In the measured cell, the relaxed fractional coordinates put every atom within 0.06 Å of its measured place."], "notes_on_the_results": {"notes": ["Relaxed CdIn₂O₄: space group Fd-3m, 14 atoms in the primitive cell, 13.78 Å³ per atom, 6.99 g/cm³", "Neighbours: Cd has 4 O at 2.20 Å [CdO₄ tetrahedron]. In has 6 O at 2.18 Å [InO₆ octahedron, angles 83 to 97°]. O has 3 In at 2.18 Å and 1 Cd at 2.20 Å. The shortest In–In distance is 3.24 Å, Cd–In 3.80 Å and Cd–Cd 3.97 Å.", "Formation energy: −1.699 eV per atom, from hcp Cd (space group P6_3/mmc), tetragonal In (space group I4/mmm) and O₂ molecules.", "Magnetism: no moments.", "r²SCAN had relaxed the crystal to 13.91 Å³ per atom.", "Band gap (r²SCANh): 2.39 eV, indirect, from L to Γ. The least direct gap is 2.46 eV, at Γ. On this structure r²SCAN's gap is 1.61 eV, and its least direct gap is 1.67 eV."]}, "run_times": {"this_calculation": ["r²SCAN single point, 4 runs (14 atoms): from 6 s (4×4×4 k-mesh, spin-polarised) to 10 s (6×6×6 k-mesh) on 4 vCPUs, summing to 32 s.", "r²SCAN relaxation (14 atoms, 4×4×4 k-mesh, 5 steps): 9 s on 4 vCPUs (Intel Xeon Platinum 8488C).", "r²SCANh relaxation (14 atoms, 3×3×3 k-mesh, 4 steps): 18 s on 16 vCPUs (AMD EPYC).", "r²SCAN single point with band energies, 2 runs (14 atoms, 4×4×4 k-mesh): 10 s (bands at 16 k-points) and 14 s (bands at 32 k-points) on 4 vCPUs (Intel Xeon).", "r²SCANh single point (14 atoms, 4×4×4 k-mesh): 14 s on 16 vCPUs (AMD EPYC).", "Together these used 13 vCPU-minutes."]}}